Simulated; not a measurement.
{"formula": "VMnCoGe", "space_group": "F-43m", "property": "magnetic ground state among collinear orders", "method": {"name": "r²SCAN", "program": "dft", "known_error": "On metals of V to Ni other than oxides and halides in our tests, it told rightly whether a magnet has a net moment or is an antiferromagnet in 82 of 96, made strong magnets' net moments 14% too large on average, and gave moments to 13 of 22 that have no magnetic order. Its competing phases and elements may have used any of our builds. Put on one zero, their energies agreed within 0.13 meV per atom in nine of ten, but about one magnetic run in fifty ended in another state."}, "notes": ["The moments are spins alone, and a site's is that within a sphere whose radius is about 0.4 of its atom's shortest bond.", "r²SCAN puts the magnetic metals Cr, Fe and Co too low in energy beside many of their compounds, so one that has been made can seem unstable, most of all where that element is among its competing phases.", "Plain r²SCAN's moments in the antiferromagnetic metals that we tested were about right where the measured ones are large, but 1 to 2 μB too high where those are about 2 μB or less. Plain r²SCAN also gives moments, small or large, to many metals that have no magnetic order."], "caution": "Some of these results are doubtful; see the notes after them.", "values": {"magnetic_order": "antiferromagnetic", "kind_of_order_is_decided_in_this_method": true, "net_moment_μB_per_formula_unit": 0.0, "site_moments_μB": {"Mn": [1.63, -1.63], "Co": [1.31, -1.31]}, "list_of_orders": [{"order": "Mn opposed to V and Co (spins opposed in all of the Mn–V pairs at 2.49 Å, none of the Co–V pairs at 2.49 Å and all of the Co–Mn pairs at 2.87 Å) (0.9 μB on V and 1.2 μB on Mn)", "energy_meV_per_magnetic_atom": 0}, {"order": "the ground state's order (spins opposed in 1/3 of the Co–Mn pairs at 2.87 Å)", "energy_meV_per_magnetic_atom": 12.6}, {"order": "spins opposed in 3/4 of the Mn–V pairs at 2.49 Å, 1/4 of the Co–V pairs at 2.49 Å and half of the Co–Mn pairs at 2.87 Å (0.6 μB on V)", "energy_meV_per_magnetic_atom": 27}, {"order": "Mn and Co opposed to V (spins opposed in all of the Mn–V pairs at 2.49 Å, all of the Co–V pairs at 2.49 Å and none of the Co–Mn pairs at 2.87 Å) (0.9 μB on V and 2.3 μB on Mn)", "energy_meV_per_magnetic_atom": 95}]}, "structure": {"cell": {"a": 5.752}, "sites": [["V", "4a", 0, 0, 0], ["Mn", "4c", 0.25, 0.25, 0.25], ["Co", "4d", 0.75, 0.75, 0.75], ["Ge", "4b", 0.5, 0.5, 0.5]], "relaxed_in": "r²SCAN", "starting_structure": "a calculated one from the Open Quantum Materials Database"}, "ground_state": {"method": "r²SCAN", "program": "dft", "energy_above_hull_meV_per_atom": 157}, "notes_on_the_results": {"notes": ["By their coarse meshes of k-points, the list's energies can be several meV off.", "Spins are opposed in 1/3 of the Co–Mn pairs at 2.88 Å and in 2/3 of the Co–Co pairs at 4.07 Å. The spins form alternating (100) layers, 2.9 Å apart.", "This is the lowest state found from 16 collinear starts. The list's distances and energies, per Mn or Co atom, are from rougher runs with fewer k-points, on the structure relaxed from parallel spins. With the two compared states relaxed and with the full k-points, this state lies 5.0 meV per Mn or Co atom below the state that parallel spins led to. The order that is lowest in the list ends 5.0 meV per Mn or Co atom above this one. Some spins of a parallel start turned over by themselves, so there is no relaxed parallel state to compare with. The list leaves out further states, from +93 up.", "In its magnetic order, a distortion strains the crystal by up to 2.8%, which is averaged out in the structure that is given."]}}